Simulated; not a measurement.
{"formula": "Rb2CaCl3F", "space_group": "Immm", "property": "electric field gradients and quadrupole couplings", "method": {"name": "r²SCAN+rVV10", "program": "dft", "known_error": "In our tests on 74 crystals, 83 quadrupole couplings of various elements lay typically 10% from the measured ones, and within 25% four times in five, though small ones can be far off."}, "notes": ["The gradients are for atoms at rest. Vzz is the tensor's principal value of largest size. A coupling is the size of eQVzz/h, for the isotope's tabulated quadrupole moment Q (Stone, IAEA, INDC(NDS)-0833, 2021). A site's number counts its element's sites in the structure's order.", "The remaining notes are on the crystal's structure and ground state.", "The gap of a halide in r²SCAN+rVV10 is typically 25 to 35% too narrow, by our tests."], "values": {"sites": {"Rb": {"Vzz_1e21_V_per_m2": 1.61, "asymmetry": 0.78, "isotope": "87Rb", "quadrupole_coupling_size_MHz": 5.21, "highest_NQR_line_MHz": 2.86}, "Ca": {"Vzz_1e21_V_per_m2": -5.15, "asymmetry": 0.08, "isotope": "43Ca", "quadrupole_coupling_size_MHz": 5.08, "highest_NQR_line_MHz": 1.09}, "Cl1": {"Vzz_1e21_V_per_m2": 1.95, "asymmetry": 0.71, "Vzz_axis": "along b (towards a neighbouring Ca)", "isotope": "35Cl", "quadrupole_coupling_size_MHz": 3.85, "highest_NQR_line_MHz": 2.08}, "Cl2": {"Vzz_1e21_V_per_m2": -1.66, "asymmetry": 0.35, "Vzz_axis": "along a", "isotope": "35Cl", "quadrupole_coupling_size_MHz": 3.28, "highest_NQR_line_MHz": 1.67}, "F": {"Vzz_1e21_V_per_m2": 0.75, "asymmetry": 0.65}}}, "structure": {"cell": {"a": 4.363, "b": 5.334, "c": 16.964}, "sites": [["Rb", "4i", 0, 0, 0.3529], ["Ca", "2a", 0, 0, 0], ["Cl", "2d", 0.5, 0, 0.5], ["Cl", "4i", 0, 0, 0.1627], ["F", "2b", 0, 0.5, 0.5]], "relaxed_in": "r²SCAN+rVV10", "starting_structure": "a calculated one from the Alexandria database"}, "ground_state": {"method": "r²SCAN+rVV10", "program": "dft", "energy_above_hull_meV_per_atom": 41, "magnetic_order": "none"}, "notes_on_the_results": {"notes": ["By Löwdin's projections, Cl1's p orbital along the axis of Vzz holds 1.83 electrons, and the two across it 1.91 each on average; Cl2's p orbital along the axis of Vzz holds 1.93 electrons, and the two across it 1.90 each on average. These counts move charge from anions to cations, so they compare only between sites with like neighbours, and to about 0.03 electron. In our tests an imbalance of under 0.2 electron followed the gradient poorly."]}, "run_times": {"this_property": ["r²SCAN+rVV10 single point with electric field gradients (7 atoms, 240 k-points): 18 s on 4 vCPUs (Intel Xeon).", "r²SCAN+rVV10 single point (7 atoms, 240 k-points): 20 s on 4 vCPUs (Intel Xeon).", "Together these used 2.5 vCPU-minutes."]}}